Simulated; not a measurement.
{"formula": "LiGaSi2O6", "space_group": "C2/c", "property": "point defect", "of": {"defect": "Mg on Ga's site"}, "method": {"name": "r²SCAN supercell at one k-point, searched from several starting structures in PBEsol, relaxed in VASP, given its energies by single points in our DFT code, corrected for its size, and set against HSE06's band edges", "program": "VASP 6.6.1 for the supercells' structures, with our DFT code for their energies, our DFT code for the band edges and the permittivity, and pydefect 0.10.1 for the correction", "known_error": "Twenty-four acceptors' levels were 0.26 eV from measured ones on average, and mostly too deep, and localised holes were up to 0.8 eV too deep; formation energies were 0.5 eV off for Schottky and Frenkel pairs, nearly all in halides, and a like calculation of neutral oxygen vacancies was 0.8 eV off. All those tests but the oxygen vacancies' had VASP's energies for the supercells, and not our DFT code's. The cells weren't relaxed again in our DFT code, which would usually change the energies only slightly. A capture's relaxation and emission peak are more sensitive to that."}, "notes": ["Charges from +1 to −1 were calculated, in a supercell of 80 atoms whose images lie 9.6 Å apart. There, at one mean-value k-point, away from Γ, VASP relaxed eight defect structures with PBEsol, and then, with r²SCAN, the best at each charge that the defect held. A relaxation stops, often at its first step in the second functional, once it is predicted to gain under 4 meV more in the first or 8 meV in the second, and that gain is counted. One that runs out of steps may have up to 50 meV left. The size correction (after Kumagai and Oba) uses a static permittivity of 7.3 to 9.6 by axis.", "The remaining notes are on the crystal's structure and ground state.", "The gap in r²SCAN is typically 20 to 30% too narrow, by our tests."], "caution": "Some of these results are doubtful; see the notes after them.", "structure": {"cell": {"a": 9.563, "b": 8.594, "c": 5.274, "beta": 110.34}, "sites": [["Li", "4e", 0, 0.243, 0.25], ["Ga", "4e", 0, 0.5987, 0.25], ["Si", "8f", 0.2026, 0.0912, 0.7383], ["O", "8f", 0.114, 0.4159, 0.1444], ["O", "8f", 0.133, 0.2616, 0.6707], ["O", "8f", 0.1432, -0.0034, 0.4537]], "relaxed_in": "r²SCAN", "starting_structure": "a measured one from the Crystallography Open Database"}, "values": {"host_band_gap_eV": 6.51, "stable_charges": [0, -1], "further_charges_may_be_stable": true, "transition_levels": [{"charges": "0/-1", "above_valence_band_eV": 1.9, "below_conduction_band_eV": 4.61, "kind": "hole localised at the defect"}], "formation_energy_with_fermi_level_at_valence_band_top_eV": {"0": 1.2, "-1": 3.1}, "formation_energy_with_fermi_level_in_mid_gap_eV": -0.15, "growth_for_these_energies": {"favours_the_defect": "most", "chemical_potentials_from_elements_at_0_K_eV": {"Mg": -5.18, "Ga": -3.78}, "in_equilibrium_with": ["the phases into which the crystal would decompose, in its place", "O₂ gas at 1000 K and 1 bar", "solid SiO₂ from the Materials Project", "solid LiGaSiO₄ from the Materials Project", "solid Li₂Si₂O₅ from the Materials Project", "solid MgSiO₃ from the Materials Project"]}, "unpaired_electrons": {"0": 1, "-1": 0}, "capture_of_a_carrier": {"charge_before": 0, "captures": "electron", "zero_phonon_line_eV": 4.61, "relaxation_energy_eV": 1.45, "mean_phonon_energy_meV": 82, "huang_rhys_factor": 17.6, "classical_barrier_to_nonradiative_capture_eV": 1.72, "emission_peak_if_radiative_eV": 3.16, "emission_width_at_300_K_eV": 0.85}}, "ground_state": {"method": "r²SCAN", "program": "our DFT code", "energy_above_hull_meV_per_atom": 13, "magnetic_order": "none"}, "notes_on_the_results": {"notes": ["The perfect crystal gains by a distortion that a defect or a carrier set off in another calculation, so it is probably unstable at 0 K, and these numbers are for the undistorted form.", "Aligned by the mean electrostatic potential, HSE06's valence-band top lies 0.85 eV below r²SCAN's, and its conduction-band bottom 0.29 eV above r²SCAN's, whose gap is 5.38 eV with the supercell's settings. Unless it is said below, a deep level stays put while those edges move, so its depth changes by that edge's shift.", "The formation energies and levels are from single points in our DFT code with r²SCAN, at the same k-point, on the structures that VASP relaxed: the perfect cell's and the defect's at charges of +1, 0 and −1, and also as the trapped hole distorts it. The elements' energies are our DFT code's too, as the chemical potentials are. The structures, the spins, the orbitals that decide which states count and the relaxation that follows a capture are VASP's. So are r²SCAN's own gap and band edges above, and the energy by which the perfect crystal traps a carrier, which therefore compares only roughly with the energies here.", "At the level (0/−1) the hole is localised on a single O (one with 1 Li, 1 Mg and 1 Si neighbours). Its energy is taken from the orbital that it empties, in the distorted cell with that orbital filled, since r²SCAN would spread it out, and moves with the valence-band top from r²SCAN to HSE06. It isn't known whether the defect can turn positive, since no starting structure put a second hole into the first one's distortion.", "At a charge of −1, it has 6 O at 1.97 to 2.16 Å, where Ga had 6 O at 1.90 to 2.09 Å. At a charge of 0 the defect has the localised hole. 82% of its orbital is on one O, with 6% on another O nearby. The first O's bond to Si, of 1.57 Å, lengthens by 0.09 Å, its bond to Mg, of 1.97 Å, lengthens by 0.08 Å, and its bond to Li, of 2.05 Å, lengthens by 0.30 Å. The O moves 0.22 Å relative to those neighbours.", "These energies put the crystal 13 meV per atom above its competing phases of other formulas, which is within the functional's error, so it is taken as level with them, which narrows the chemical potentials' range or fixes them.", "At a charge of 0 the defect can capture an electron from the conduction-band bottom, which frees 4.61 eV. The atoms then move, by 2.1 amu^½ Å in mass-weighted distance, and give 1.45 eV to phonons, so the emission peaks at 3.16 eV. Of that relaxation, 0.45 eV is the correction for the cell's size, mostly for the ions' polarisation beyond it. The motion and its forces are only those within the cell. By the forces that set off that motion, the phonons' mean energy is 82 meV, and so the Huang–Rhys factor is 18. That makes the band 0.81 eV wide at half its height in the cold, and 0.85 eV at 300 K. The two states' parabolas cross 1.7 eV up, which is the classical barrier to capture without light. Any error in HSE06's gap passes into these energies. Stiff modes rule the phonons' mean energy, so the Huang–Rhys factor is a lower bound. The electron is taken from its band's edge, though by this method it first traps itself in this crystal, by 0.32 eV, which would lower the zero-phonon line by as much. In our tests in GaN, this method's emission peaks were 0.15 to 0.9 eV too low.", "By this method a hole also traps itself in the perfect crystal, by 1.00 eV, so no more than the rest of its depth binds it to the defect.", "O₂ is taken as no richer than at 1000 K and 1 bar, and all else is at 0 K. With the Fermi level less than 3.41 eV below the conduction-band bottom its energy is below zero, so it would form until it had pushed the Fermi level back.", "Only the nearest neighbours are listed, so longer bonds may be left out. HSE06 often makes so wide a gap too narrow, by a few tenths of an eV or, in the widest, by over 2 eV, so levels may lie further from one edge or both than is given, and one just inside the true gap may be missed. The edges' error also passes into the formation energies of charged states, and of those with a shallow or localised carrier.", "Another form of this crystal is 1 meV per atom lower, so this one may be unstable to a distortion that this supercell can't hold."]}, "run_times": {"this_property": ["Our DFT code, r²SCAN single point (20 atoms, 48 k-points): 9 s on 4 vCPUs (AMD EPYC).", "Our DFT code, HSE06 single point with band energies (20 atoms, 30 k-points, bands at 1 k-point): 46 s on 16 vCPUs (AMD EPYC).", "Our DFT code, r²SCAN single point with band energies (20 atoms, 96 k-points, bands at 4 k-points): 13 s on 4 vCPUs (AMD EPYC).", "Our DFT code, r²SCAN DFPT Γ-point phonons, permittivity and Born charges with their ground state (20 atoms, 48 k-points, further k-points of its own for the field's response): 27 s on 16 vCPUs (AMD EPYC).", "pydefect, finite-size charge corrections, 16 runs: 2 to 3 s each on 4 vCPUs, summing to 37 s.", "Our DFT code, r²SCAN single point, 5 runs (80 atoms, 1 k-point): from 17 s (charged cell) to 40 s (spin-polarised) on 4 vCPUs (Intel Xeon), summing to 2.1 min.", "Our DFT code, r²SCAN single point with band energies (20 atoms, 96 k-points, bands at 14 k-points): 16 s on 4 vCPUs (Intel Xeon).", "Its runs, timed or not, include those on the perfect crystal, and any on an element, but not those behind its hull of competing phases."]}}